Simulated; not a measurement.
{"material": "Hf0.5Zr0.5O2 with Y on 9.38% of the cation sites and V on 9.38% of the cation sites, stress-free", "wanted": "its permittivity, stiffness and piezoelectric constants", "series": ["Hf0.5Zr0.5O2 with 3 X on cation sites and 3 V on cation sites, in a cell of 32 formula units, stress-free: the element X changes", "Hf0.5Zr0.5O2 with n Y on cation sites and n V on cation sites, in a cell of 32 formula units, stress-free: the number n changes", "Fluorite oxides with 3 Y on cation sites and 3 V on cation sites, in a cell of 32 formula units, stress-free: the host changes"], "method": "Plane-wave PAW DFT in our DFT code, at 0 K, in a neutral periodic cell of 32 formula units, Hf13Zr13Y3V3O64, with a smooth cutoff centred at 570 eV (510 in HSE06). Structures were searched with the learned potential PET-MAD, and relaxed on the forces of r²SCAN+rVV10. The cations are in one fixed quasi-random arrangement. The search for the tetragonal phase leans against forms in which Hf and Zr lose their eighth bond, so such a form can lie lower. The cell's edges are relaxed and its angles held, but for the monoclinic one. Values in r²SCAN, PBEsol, LDA and HSE06 are each relaxed again in that functional, on its own lattice. Gaps are between the last filled and the first empty level on four k-points that include Γ, after a search for lower electronic states. Optical permittivities and Born charges are by perturbation theory, on k-points that our DFT code refines. The ions' harmonic response, the stiffness and the Berry phases are by finite differences on the k-point (¼, ¼, ¼), and in HSE06 on those four points.", "definitions": "Permittivities are relative and at fixed strain, stiffnesses are at fixed field, and piezoelectric constants are the proper ones. All are those of one domain, with no part from moving walls, hopping defects or a change of phase. Axes 1, 2 and 3 are x, y and z, which lie along or near each cell's a, b and c. In the polar phase a is the long axis, and c points along the polarisation as counted from the fluorite structure. The tetragonal phase has a cell like the fluorite's, and its fourfold axis is that of its largest shift, which is usually a. d33f is along c, with the plane across it clamped. A mean is a third of the trace. The effective polar frequency is that at which one vibration with all the Born charges' strength would give the ions' part of the permittivity. The shifts are means along axis 3, for a field or a strain along it, and linearity is tested only there. Coordinations are Hoppe's effective ones.", "known_errors": ["Mean errors of r²SCAN+rVV10 against measurements at room temperature, with marks that were set beforehand: monoclinic and polar fluorites' static permittivity, 17% on 4 values (mark 25%); bulk yttria-stabilised zirconia's static permittivity, 21% on 4 values (mark 20%) and 44% on 1 change with doping, which misses; doped tetragonal and cubic films' static permittivity, 41% on 6 values (mark 25%), which misses; yttria-stabilised zirconia's optical permittivity, 9% on 1 value (mark 10%).", "For HfO2 and its alloys alone, the sizes were off by these amounts: static permittivity −31 to +145% (8 values).", "For ZrO2 and its alloys alone, the sizes were off by these amounts: static permittivity −11 to +27% (6 values); optical permittivity +9% (1 value).", "Laboratories differ by up to about half on these permittivities. Stiffnesses, piezoelectric constants, strained films and uncompensated vacancies weren't checked against measurements.", "Against denser k-meshes, in one or two doped cells, the semilocal permittivities, stiffnesses and e33 moved by 0.2% at most, and the shears' e by under 2%, but the one k-point splits tetragonal HfO2's two equal principal values by up to 6%.", "In 16 polar cells VASP, along our DFT code's patterns of shifts, differed on average by 2.9% in the ions' part of ε33, 3.7% in e33 and 0.6% in C33.", "In 3 doped hafnias, the standard deviation between two or three quasi-random arrangements was 0 to 2% in the monoclinic phase's mean static permittivity, 1 to 5% in the polar one's, 18 to 39% in the tetragonal one's and 7 to 43% in e33.", "In 5 doped zirconias, the standard deviation between two or three quasi-random arrangements was 0 to 1% in the monoclinic phase's mean static permittivity, 1 to 10% in the polar one's, 2 to 7% in the tetragonal one's and 3 to 32% in e33."], "doubts": ["Some of these results are doubtful; see the notes after them."], "phases": {"polar orthorhombic (Pca2₁)": {"mean_static_permittivity": {"r²SCAN+rVV10": 33.3, "r²SCAN": 31.9, "PBEsol": 35.2, "LDA": 37.2, "HSE06": 30.2}, "static_permittivity_11_22_33": {"r²SCAN+rVV10": [25.3, 32.4, 42.1], "r²SCAN": [23.9, 33.4, 38.4], "PBEsol": [28.0, 34.1, 43.5], "LDA": [32.9, 35.6, 43.0], "HSE06": [23.5, 31.8, 35.4]}, "mean_optical_permittivity": {"r²SCAN+rVV10": 5.04, "r²SCAN": 4.99, "PBEsol": 5.51, "LDA": 5.62, "HSE06": 4.59}, "e33_C_per_m2": {"r²SCAN+rVV10": -1.92, "r²SCAN": -1.36, "PBEsol": -2.02, "LDA": -1.58, "HSE06": -1.26}, "e31_C_per_m2": {"r²SCAN+rVV10": -3.21, "r²SCAN": -2.71, "PBEsol": -3.55, "LDA": -0.83, "HSE06": -2.55}, "e32_C_per_m2": {"r²SCAN+rVV10": -2.72, "r²SCAN": -2.21, "PBEsol": -2.87, "LDA": -1.32, "HSE06": -1.9}, "e15_C_per_m2": {"r²SCAN+rVV10": -0.96, "r²SCAN": -0.71, "PBEsol": -0.98, "LDA": -0.35, "HSE06": -0.65}, "e24_C_per_m2": {"r²SCAN+rVV10": 0.71, "r²SCAN": 0.7, "PBEsol": 0.82, "LDA": 0.85, "HSE06": 0.69}, "d33_pm_per_V": {"r²SCAN+rVV10": -15.4, "r²SCAN": -3.8, "PBEsol": -14.4, "LDA": -3.8, "HSE06": -3.4}, "d31_pm_per_V": {"r²SCAN+rVV10": -30.7, "r²SCAN": -11.8, "PBEsol": -41.7, "LDA": -0.1, "HSE06": -11.4}, "d32_pm_per_V": {"r²SCAN+rVV10": -17.5, "r²SCAN": -6.5, "PBEsol": -16.7, "LDA": -2.7, "HSE06": -3.7}, "d15_pm_per_V": {"r²SCAN+rVV10": -176.8, "r²SCAN": -73.5, "PBEsol": -165.1, "LDA": -8.2, "HSE06": -56.0}, "d24_pm_per_V": {"r²SCAN+rVV10": -5.9, "r²SCAN": 8.6, "PBEsol": 1.5, "LDA": 11.0, "HSE06": 14.7}, "d33f_pm_per_V": {"r²SCAN+rVV10": -20.7, "r²SCAN": -8.03, "PBEsol": -18.65, "LDA": -4.36, "HSE06": -6.43}, "C11_C22_C33_GPa": {"r²SCAN+rVV10": [243, 338, 364], "r²SCAN": [227, 334, 359], "PBEsol": [223, 318, 345], "LDA": [318, 360, 364], "HSE06": [210, 336, 354]}, "C23_C13_C12_GPa": {"r²SCAN+rVV10": [128, 79, 91], "r²SCAN": [129, 75, 89], "PBEsol": [120, 74, 81], "LDA": [134, 110, 126], "HSE06": [123, 61, 82]}, "C44_C55_C66_GPa": {"r²SCAN+rVV10": [54, 15, 68], "r²SCAN": [55, 16, 65], "PBEsol": [50, 16, 61], "LDA": [67, 48, 78], "HSE06": [56, 17, 64]}, "Hill_bulk_and_shear_moduli_GPa": {"r²SCAN+rVV10": [147, 48], "r²SCAN": [159, 52], "PBEsol": [132, 47], "LDA": [195, 78], "HSE06": [151, 53]}, "gap_eV": {"r²SCAN+rVV10": 2.34, "r²SCAN": 2.41, "PBEsol": 2.06, "LDA": 1.77, "HSE06": 3.78}, "lattice_constants_A": {"r²SCAN+rVV10": [5.324, 5.04, 5.087], "r²SCAN": [5.355, 5.053, 5.099], "PBEsol": [5.313, 5.034, 5.08], "LDA": [5.233, 4.99, 5.037], "HSE06": [5.358, 5.046, 5.093]}, "what_explains_them_in_r²SCAN+rVV10": {"volume_per_cation_site_A3": 34.12, "density_g_per_cm3": 7.528, "by_element": {"Y": {"coordination": 6.6, "bond_A": 2.268, "bader_charge_e": 2.25, "mean_born_charge_e": 4.05, "shift_against_O_pm_per_MV_per_cm": 1.51, "shift_against_O_pm_per_percent_of_strain": -1.66}, "Hf": {"coordination": 6.2, "bond_A": 2.109, "bader_charge_e": 2.73, "mean_born_charge_e": 5.32, "shift_against_O_pm_per_MV_per_cm": 1.67, "shift_against_O_pm_per_percent_of_strain": -1.27}, "Zr": {"coordination": 6.3, "bond_A": 2.13, "bader_charge_e": 2.69, "mean_born_charge_e": 5.38, "shift_against_O_pm_per_MV_per_cm": 1.75, "shift_against_O_pm_per_percent_of_strain": -1.31}, "V": {"coordination": 4.5, "bond_A": 1.822, "bader_charge_e": 2.36, "mean_born_charge_e": 5.46, "shift_against_O_pm_per_MV_per_cm": 1.27, "shift_against_O_pm_per_percent_of_strain": -0.88}, "O": {"coordination": 3.0, "bond_A": 2.079, "bader_charge_e": -1.32, "mean_born_charge_e": -2.62}}, "largest_shear_stress_that_the_held_shape_leaves_GPa": 1.4, "anions'_mean_polar_shift_A": 0.186, "effective_polar_frequency_per_cm": 251, "ions'_part_of_the_permittivity_33": {"linear": 37.0, "between fields of ±1 MV/cm": 38.1}, "with_the_ions_clamped": {"e33_C_per_m2": 0.49, "C33_GPa": 436}, "ions'_part_of_e33_C_per_m2": {"linear": -2.41, "between strains of ±0.5%": -2.43}}}, "tetragonal (P4₂/nmc)": {"mean_static_permittivity": {"r²SCAN+rVV10": 38.7, "r²SCAN": 41.0, "PBEsol": 42.2, "LDA": 37.6, "HSE06": 36.5}, "static_permittivity's_principal_values": {"r²SCAN+rVV10": [23.9, 39.9, 52.3], "r²SCAN": [24.9, 41.9, 56.3], "PBEsol": [26.4, 40.8, 59.3], "LDA": [25.2, 37.5, 50.2], "HSE06": [24.6, 38.3, 46.6]}, "mean_optical_permittivity": {"r²SCAN+rVV10": 5.02, "r²SCAN": 4.98, "PBEsol": 5.49, "LDA": 5.54, "HSE06": 4.61}, "Hill_bulk_and_shear_moduli_GPa": {"r²SCAN+rVV10": [192, 48]}, "gap_eV": {"r²SCAN+rVV10": 2.45, "r²SCAN": 2.48, "PBEsol": 2.16, "LDA": 2.11, "HSE06": 3.89}, "lattice_constants_A": {"r²SCAN+rVV10": [5.103, 5.194, 5.077], "r²SCAN": [5.115, 5.217, 5.089], "PBEsol": [5.099, 5.177, 5.071], "LDA": [5.058, 5.116, 5.03], "HSE06": [5.116, 5.203, 5.085]}, "share_of_Hf_and_Zr_with_eight_bonds_of_those_that_vacancies_allow": {"r²SCAN+rVV10": 0.92, "r²SCAN": 0.85, "PBEsol": 0.85, "LDA": 0.96, "HSE06": 0.73}, "what_explains_them_in_r²SCAN+rVV10": {"volume_per_cation_site_A3": 33.64, "density_g_per_cm3": 7.636, "by_element": {"Y": {"coordination": 7.5, "bond_A": 2.303, "bader_charge_e": 2.26, "mean_born_charge_e": 4.06, "shift_against_O_pm_per_MV_per_cm": 0.81}, "Hf": {"coordination": 6.5, "bond_A": 2.131, "bader_charge_e": 2.74, "mean_born_charge_e": 5.36, "shift_against_O_pm_per_MV_per_cm": 1.86}, "Zr": {"coordination": 6.3, "bond_A": 2.133, "bader_charge_e": 2.69, "mean_born_charge_e": 5.43, "shift_against_O_pm_per_MV_per_cm": 2.12}, "V": {"coordination": 4.0, "bond_A": 1.756, "bader_charge_e": 2.33, "mean_born_charge_e": 4.96, "shift_against_O_pm_per_MV_per_cm": 0.65}, "O": {"coordination": 2.9, "bond_A": 2.067, "bader_charge_e": -1.32, "mean_born_charge_e": -2.61}}, "largest_shear_stress_that_the_held_shape_leaves_GPa": 0.7, "anions'_mean_tetragonal_shift_along_a_b_c_A": [0.12, 0.27, 0.08], "effective_polar_frequency_per_cm": 228, "ions'_part_of_the_permittivity_33": {"linear": 44.5, "between fields of ±1 MV/cm": 44.6}}}, "monoclinic (P2₁/c)": {"mean_static_permittivity": {"r²SCAN+rVV10": 22.1, "r²SCAN": 22.2, "PBEsol": 23.1, "LDA": 22.7, "HSE06": 21.4}, "static_permittivity's_principal_values": {"r²SCAN+rVV10": [17.3, 23.5, 25.4], "r²SCAN": [17.3, 23.5, 25.8], "PBEsol": [18.3, 24.4, 26.7], "LDA": [18.2, 24.5, 25.5], "HSE06": [16.7, 22.3, 25.3]}, "mean_optical_permittivity": {"r²SCAN+rVV10": 4.97, "r²SCAN": 4.92, "PBEsol": 5.43, "LDA": 5.5, "HSE06": 4.51}, "Hill_bulk_and_shear_moduli_GPa": {"r²SCAN+rVV10": [187, 79]}, "gap_eV": {"r²SCAN+rVV10": 2.25, "r²SCAN": 2.29, "PBEsol": 1.95, "LDA": 1.89, "HSE06": 3.65}, "lattice_constants_A": {"r²SCAN+rVV10": [5.352, 5.115, 5.161], "r²SCAN": [5.376, 5.133, 5.167], "PBEsol": [5.337, 5.11, 5.164], "LDA": [5.272, 5.062, 5.132], "HSE06": [5.372, 5.134, 5.157]}, "what_explains_them_in_r²SCAN+rVV10": {"angles_deg": [90.0, 90.0, 98.3], "volume_per_cation_site_A3": 34.95, "density_g_per_cm3": 7.349, "by_element": {"Y": {"coordination": 6.5, "bond_A": 2.243, "bader_charge_e": 2.23, "mean_born_charge_e": 3.95, "shift_against_O_pm_per_MV_per_cm": 0.53}, "Hf": {"coordination": 6.4, "bond_A": 2.116, "bader_charge_e": 2.72, "mean_born_charge_e": 5.26, "shift_against_O_pm_per_MV_per_cm": 0.69}, "Zr": {"coordination": 6.5, "bond_A": 2.133, "bader_charge_e": 2.68, "mean_born_charge_e": 5.33, "shift_against_O_pm_per_MV_per_cm": 0.66}, "V": {"coordination": 4.4, "bond_A": 1.819, "bader_charge_e": 2.36, "mean_born_charge_e": 5.56, "shift_against_O_pm_per_MV_per_cm": 0.84}, "O": {"coordination": 3.1, "bond_A": 2.083, "bader_charge_e": -1.31, "mean_born_charge_e": -2.6}}, "largest_shear_stress_that_the_held_shape_leaves_GPa": 2.9, "effective_polar_frequency_per_cm": 319, "ions'_part_of_the_permittivity_33": {"linear": 18.4, "between fields of ±1 MV/cm": 18.5}}}}, "changes": {"from": "Hf0.5Zr0.5O2, stress-free", "the polar phase's mean static permittivity": {"r²SCAN+rVV10": 10.4, "r²SCAN": 8.3, "PBEsol": 11.0, "LDA": 14.5, "HSE06": 7.5, "methods_agree_on_the_sign": "yes"}, "the polar phase's e33, in C/m²": {"r²SCAN+rVV10": -0.4, "r²SCAN": 0.01, "PBEsol": -0.58, "LDA": 0.03, "HSE06": 0.09, "methods_agree_on_the_sign": "no"}, "the polar phase's d33 with its plane clamped, in pm/V": {"r²SCAN+rVV10": -16.82, "r²SCAN": -4.55, "PBEsol": -14.83, "LDA": -0.2, "HSE06": -3.11, "methods_agree_on_the_sign": "yes"}, "the tetragonal phase's mean static permittivity": {"r²SCAN+rVV10": -21.5, "r²SCAN": -36.3, "PBEsol": -21.2, "LDA": -8.6, "HSE06": -26.4, "methods_agree_on_the_sign": "yes"}, "the monoclinic phase's mean static permittivity": {"r²SCAN+rVV10": 3.6, "r²SCAN": 3.4, "PBEsol": 3.7, "LDA": 4.2, "HSE06": 3.3, "methods_agree_on_the_sign": "yes"}}, "r²SCAN+rVV10_structure_of_the_polar_phase": {"cell_A": [[10.647, 0.0, 0.0], [0.0, 10.079, 0.0], [0.0, 0.0, 10.174]], "fractional_positions": {"Y": "0.9955 0.9910 0.9896; 0.5083 0.7490 0.7455; 0.4926 0.4922 0.5006", "Hf": "0.9831 0.9994 0.5008; 0.0122 0.7612 0.2499; 0.9800 0.5039 0.4952; 0.0065 0.2572 0.7470; 0.7277 0.7682 0.4967; 0.7376 0.2589 0.5012; 0.5167 0.7560 0.2477; 0.4835 0.4769 0.0129; 0.5024 0.2451 0.7581; 0.2470 0.0081 0.2398; 0.2381 0.7439 0.0087; 0.2347 0.7729 0.4912; 0.2225 0.2469 0.0034", "Zr": "0.0040 0.7514 0.7360; 0.9850 0.4930 0.9985; 0.0210 0.2611 0.2607; 0.7610 0.9883 0.7535; 0.7679 0.9961 0.2453; 0.7389 0.7580 0.0061; 0.7637 0.4899 0.2447; 0.7352 0.2559 0.9924; 0.4849 0.9806 0.0028; 0.4842 0.0008 0.5044; 0.2615 0.9804 0.7548; 0.2637 0.4956 0.2635; 0.2393 0.2686 0.5230", "V": "0.7778 0.4989 0.7355; 0.5346 0.2460 0.2432; 0.2892 0.5050 0.7484", "O": "0.8598 0.8437 0.8657; 0.8832 0.8618 0.6191; 0.8614 0.8627 0.3721; 0.8827 0.8487 0.1240; 0.9421 0.5798 0.8137; 0.8248 0.6050 0.5909; 0.9261 0.5993 0.3274; 0.8214 0.5892 0.0715; 0.8336 0.3732 0.8563; 0.8986 0.3653 0.6186; 0.8572 0.3656 0.3760; 0.8954 0.3542 0.1224; 0.9135 0.1018 0.8204; 0.8196 0.0991 0.5760; 0.9301 0.1002 0.3334; 0.8194 0.0948 0.0768; 0.6187 0.8779 0.8794; 0.6331 0.9089 0.6193; 0.6061 0.8934 0.3732; 0.6364 0.8902 0.1264; 0.6962 0.6124 0.8212; 0.5814 0.6687 0.5669; 0.6792 0.6533 0.3247; 0.5723 0.6488 0.0758; 0.5839 0.3595 0.8920; 0.6648 0.4040 0.6413; 0.6068 0.3750 0.3617; 0.6470 0.3871 0.1208; 0.6666 0.1407 0.8346; 0.5705 0.1723 0.5770; 0.6858 0.1566 0.3280; 0.5734 0.1504 0.0988; 0.3579 0.8482 0.8807; 0.3796 0.8627 0.6162; 0.3520 0.8962 0.3728; 0.3875 0.8492 0.1251; 0.4323 0.5670 0.8315; 0.3149 0.6088 0.6122; 0.4148 0.6212 0.3392; 0.3250 0.5828 0.0845; 0.3404 0.3540 0.8919; 0.3923 0.3656 0.6468; 0.3416 0.3815 0.4009; 0.4145 0.3496 0.1614; 0.4242 0.0828 0.8346; 0.3288 0.1055 0.5955; 0.4449 0.1364 0.3265; 0.3292 0.0920 0.0784; 0.1186 0.8486 0.8657; 0.1330 0.8974 0.6189; 0.1054 0.8956 0.3734; 0.1436 0.8776 0.1269; 0.1911 0.5967 0.8459; 0.0756 0.6596 0.5693; 0.1751 0.6611 0.3301; 0.0723 0.6484 0.0824; 0.0735 0.3416 0.9092; 0.1582 0.3934 0.6692; 0.1060 0.3952 0.3947; 0.1489 0.3843 0.1392; 0.1623 0.1216 0.8506; 0.0719 0.1590 0.5844; 0.1872 0.1595 0.3495; 0.0915 0.1338 0.1193"}}, "notes_on_the_results": {"doubts": ["In r²SCAN+rVV10, r²SCAN, PBEsol and HSE06 the polar cell lies 27 to 34% of the way from the pure phase to the tetragonal phase, so its piezoelectric constants can be far from an undistorted one's.", "The polar phase's softest strain has a modulus of 7 GPa in r²SCAN+rVV10, 11 GPa in r²SCAN, 8 GPa in PBEsol, 44 GPa in LDA and 12 GPa in HSE06, so the constants d that involve it are uncertain.", "The methods disagree widely on the polar phase's e33, in C/m²: from -2.02 to -1.26.", "In HSE06 the tetragonal cell has distorted with the cell's own period, and only 73% of the Hf and Zr that could have eight bonds keep them. That can halve its permittivity. The other methods are in a less distorted form."]}, "run_times": ["one phase's search with PET-MAD, and its r²SCAN+rVV10 relaxations in our DFT code, 6 runs (96 atoms): 166 to 406 s each on 8 vCPUs (AMD EPYC, Intel Xeon).", "r²SCAN+rVV10 relaxations and responses to fields and strains, for 3 phases, in our DFT code (96 atoms): 3,916 s on 16 vCPUs (AMD EPYC).", "the phases relaxed again in r²SCAN, in our DFT code, with steps from PET-MAD (96 atoms): 347 s on 8 vCPUs (Intel Xeon).", "r²SCAN relaxations and responses to fields and strains, for 3 phases, in our DFT code (96 atoms): 3,024 s on 16 vCPUs (Intel Xeon).", "the phases relaxed again in PBEsol, in our DFT code, with steps from PET-MAD (96 atoms): 290 s on 8 vCPUs (Intel Xeon).", "PBEsol relaxations and responses to fields and strains, for 3 phases, in our DFT code (96 atoms): 1,386 s on 16 vCPUs (AMD EPYC).", "the phases relaxed again in LDA, in our DFT code, with steps from PET-MAD (96 atoms): 330 s on 8 vCPUs (Intel Xeon).", "LDA relaxations and responses to fields and strains, for 3 phases, in our DFT code (96 atoms): 1,659 s on 16 vCPUs (AMD EPYC).", "HSE06 relaxations and responses to fields and strains, for 3 phases, in our DFT code (96 atoms): 501 s on one H100."]}